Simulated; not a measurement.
{"material": "amorphous Ge₄₅Te₅₅", "family": "selector and phase-change alloys", "design": {"base": "Te", "second": "Ge", "second_percent": 45, "third": null, "third_percent": 0, "fourth": null, "fourth_percent": 0}, "nominal_atomic_percent": {"Ge": 45.0, "Te": 55.0}, "method": "One cell of this glass, which learned potentials quenched from the melt and DFT then relaxed. One cell's values scatter about the glass's. The melts were cooled under a load, which was chosen to bring six trial glasses near their measured densities. So fast a quench leaves more disorder than a real glass has, and the composition may really crystallise or unmix. VASP then calculated the cells in r²SCAN+rVV10 at one k-point, without spin. A cell counts as relaxed if no force is over 0.15 eV/Å. A learned potential proposes how the ions follow a strain or a field, and directions in which it slides are pinned. That can leave one cell's modulus a fifth too high. The moduli are Voigt's averages, an upper bound. Neighbours are counted within 0.4 Å of the sum of their covalent radii but not across four-membered rings, and their means are over the atoms. The mean bond length averages each kind of bond's median. The formation energy is from the elements' crystals and molecules, whose runs had their own cutoff and k-meshes, with no correction. The electrons' responses are plain r²SCAN's. The spectrum is of independent electrons on a finer mesh, with the empty bands raised by HSE06's shift. Tauc's line is fitted where α is 100,000 to 400,000 per cm. The index is at 1550 nm, from that spectrum alone. The index leaves out the defects' absorption, below the Tauc gap or under 0.25 eV in r²SCAN. A nearly gapless cell's index can be a fifth from the others'.", "check_against_measurements": {"summary": "Against measurements on chalcogenide films and glasses, this method's mean error, and its root-mean-square error in a change, were: density 3% low and 4% (32 cases, and 1 with no value); Young's modulus 14% low and 20% (32 cases); index 7% high and 11% (18 cases); dielectric constant κ 4% high and 24% (8 cases, and 2 with no value); Tauc gap 22% low and 29% (27 cases). Over amorphous materials of all sorts, they were 1% high and 2% for 50 bond lengths, and 1% high and 13% for 53 coordination numbers. Between like materials the Tauc gap did no better than predicting no change. There were too few cases to judge dielectric constant κ. No formation energy or thermal conductivity was compared.", "properties": {"density": {"bar": "met", "least_change_taken_as_resolved": "10%"}, "Young's modulus": {"bar": "missed, with an error in a change of 20%, against a bar of 13% and 44% for predicting no change", "least_change_taken_as_resolved": "22%"}, "refractive index": {"bar": "missed, with an error in a change of 11%, against a bar of 3.5% and 22% for predicting no change", "least_change_taken_as_resolved": "13%"}, "mean bond length": {"bar": "missed, with an error in a change of 2.7% among films, against a bar of 2% and 22% for predicting no change", "least_change_taken_as_resolved": "4%"}, "mean coordination number": {"bar": "missed, with an error in a change of 13% (15% among films), against a bar of 10% and 69% for predicting no change", "least_change_taken_as_resolved": "17%"}}, "failed": {"Tauc gap, between like materials": "an error in a change of 29%, against a bar of 9% and 24% for predicting no change"}}, "atoms_in_the_cell": {"Ge": 45, "Te": 55}, "density_g_per_cm3": 5.537, "youngs_modulus_gpa": 29.341, "mean_coordination": 2.96, "mean_bond_length_angstrom": 2.719, "formation_energy_ev_per_atom": 0.055, "refractive_index": 4.976, "bulk_modulus_gpa": 22.765, "shear_modulus_gpa": 11.415, "hse06_gap_between_levels_at_gamma_ev": 0.312, "failures": ["It gave no response to a field. Its gap in r²SCAN is under 0.25 eV, which is too narrow for a finite field."], "structure_from_the_learned_potential": {"cubic_cell_side_angstrom": 14.453, "positions_angstrom": {"Ge": [[11.872, 4.637, 0.871], [5.116, 2.238, 12.715], [1.23, 9.274, 11.909], [13.679, 1.489, 2.23], [8.083, 3.513, 2.594], [6.982, 11.791, 6.501], [2.371, 11.026, 3.577], [8.58, 8.131, 5.827], [1.72, 4.803, 2.351], [3.689, 13.345, 12.122], [5.193, 13.378, 4.401], [14.295, 4.946, 7.575], [4.278, 3.208, 5.148], [4.561, 7.993, 11.636], [12.337, 0.502, 6.694], [11.933, 13.372, 12.019], [5.835, 4.594, 1.924], [6.382, 1.047, 7.118], [8.044, 4.413, 13.331], [7.867, 5.891, 9.738], [6.458, 8.204, 13.46], [2.077, 1.92, 5.713], [8.25, 8.073, 8.304], [14.3, 7.117, 4.435], [8.696, 0.823, 8.062], [5.3, 5.651, 5.546], [12.589, 5.757, 3.19], [5.817, 10.614, 2.017], [10.926, 7.455, 5.516], [8.662, 11.925, 14.226], [13.377, 2.088, 12.403], [11.996, 12.139, 1.349], [3.449, 1.398, 9.289], [13.263, 11.092, 5.226], [1.315, 14.028, 5.149], [1.387, 1.349, 12.191], [4.963, 11.655, 13.422], [8.038, 7.227, 3.408], [9.627, 2.278, 10.192], [0.074, 5.647, 13.152], [11.361, 5.728, 11.431], [12.79, 10.998, 12.116], [10.203, 0.937, 0.33], [10.229, 11.365, 7.783], [4.922, 7.556, 7.325]], "Te": [[9.729, 13.284, 2.097], [3.033, 0.519, 14.086], [8.301, 12.77, 8.879], [13.215, 8.507, 6.467], [13.553, 8.983, 10.446], [7.853, 5.143, 5.684], [7.574, 1.903, 0.41], [12.721, 0.636, 10.215], [5.366, 5.137, 13.868], [11.249, 8.062, 2.994], [9.14, 5.633, 1.224], [2.991, 3.266, 11.234], [13.849, 4.476, 10.892], [1.472, 8.357, 2.872], [9.842, 0.607, 5.751], [2.841, 13.816, 3.054], [8.067, 9.473, 1.644], [3.748, 3.027, 2.353], [9.409, 13.868, 12.314], [13.161, 14.202, 14.272], [6.956, 10.614, 12.115], [14.049, 10.53, 2.509], [6.025, 13.059, 1.032], [11.248, 2.421, 2.572], [5.217, 6.89, 3.129], [7.171, 3.339, 10.899], [10.345, 4.607, 8.987], [11.453, 4.903, 5.399], [1.025, 2.445, 8.028], [12.552, 12.437, 7.903], [3.847, 9.773, 0.464], [5.181, 3.156, 7.997], [1.114, 6.545, 9.409], [0.541, 11.147, 13.546], [11.029, 10.333, 13.979], [3.3, 10.036, 10.501], [10.21, 9.383, 9.466], [2.346, 8.253, 7.356], [4.52, 13.575, 7.09], [8.598, 7.038, 12.068], [10.777, 3.461, 12.906], [6.305, 1.589, 4.534], [12.681, 7.158, 14.01], [4.957, 6.251, 9.672], [1.424, 11.525, 6.157], [0.315, 3.287, 4.186], [0.363, 3.572, 0.314], [2.291, 7.124, 13.112], [9.503, 10.785, 5.361], [5.676, 0.058, 10.929], [6.195, 9.817, 8.292], [1.552, 13.637, 10.607], [1.729, 5.786, 5.759], [5.039, 10.363, 4.48], [13.267, 13.999, 4.226]]}}, "structure_relaxed_by_dft": {"cubic_cell_side_angstrom": 14.558, "positions_angstrom": {"Ge": [[11.67, 4.74, 0.845], [5.289, 2.097, 12.79], [1.246, 9.332, 12.024], [13.787, 1.611, 2.361], [8.13, 3.613, 2.569], [6.848, 11.912, 6.492], [2.174, 11.191, 3.357], [8.772, 8.485, 5.759], [1.704, 4.812, 2.466], [3.744, 13.376, 12.21], [5.068, 13.622, 4.273], [14.391, 4.91, 7.672], [4.249, 3.299, 5.26], [4.626, 7.987, 11.78], [12.398, 0.499, 6.704], [12.042, 13.469, 12.12], [5.862, 4.691, 1.917], [6.418, 1.084, 7.145], [8.042, 4.625, 13.253], [7.906, 5.849, 9.481], [6.631, 8.328, 13.573], [2.086, 1.845, 5.867], [8.291, 8.188, 8.182], [14.451, 7.257, 4.531], [8.709, 0.855, 8.156], [5.474, 5.668, 5.637], [12.937, 5.795, 3.116], [5.884, 10.71, 2.119], [11.042, 7.532, 5.476], [8.733, 12.015, 14.369], [13.495, 1.987, 12.56], [12.059, 12.143, 1.311], [3.495, 1.368, 9.37], [13.186, 11.157, 5.234], [1.196, 14.076, 5.232], [1.43, 1.311, 12.26], [5.046, 11.695, 13.559], [8.199, 7.261, 3.544], [9.634, 2.23, 10.297], [0.016, 5.685, 13.4], [11.394, 5.666, 11.451], [12.891, 11.074, 12.266], [10.287, 0.864, 0.453], [10.276, 11.517, 7.721], [4.925, 7.602, 7.449]], "Te": [[9.828, 13.313, 2.174], [3.046, 0.424, 14.17], [8.339, 12.842, 8.912], [13.252, 8.638, 6.555], [13.631, 9.088, 10.592], [8.053, 5.233, 5.694], [7.756, 1.943, 0.492], [12.91, 0.606, 10.316], [5.372, 5.119, 13.933], [11.436, 8.075, 2.932], [9.065, 5.761, 1.056], [3.116, 3.192, 11.356], [13.953, 4.474, 11.135], [1.613, 8.454, 2.988], [9.868, 0.54, 5.836], [2.647, 14.122, 3.076], [8.152, 9.574, 1.735], [3.812, 3.082, 2.443], [9.508, 13.947, 12.485], [13.255, 14.261, 14.409], [7.103, 10.68, 12.254], [14.007, 10.535, 2.449], [6.023, 13.15, 1.091], [11.286, 2.448, 2.573], [5.394, 6.996, 3.221], [7.187, 3.343, 10.959], [10.532, 4.452, 9.034], [11.579, 4.982, 5.305], [1.027, 2.444, 8.224], [12.649, 12.525, 7.92], [4.035, 9.737, 0.467], [5.229, 3.17, 8.102], [1.033, 6.466, 9.584], [0.6, 11.29, 13.602], [11.028, 10.373, 14.049], [3.336, 10.03, 10.591], [10.319, 9.441, 9.284], [2.317, 8.245, 7.555], [4.59, 13.658, 7.055], [8.611, 7.077, 11.902], [10.821, 3.473, 13.042], [6.316, 1.702, 4.575], [12.707, 7.242, 14.093], [5.021, 6.289, 9.779], [1.338, 11.478, 5.965], [0.329, 3.308, 4.364], [0.527, 3.576, 0.332], [2.235, 7.169, 13.248], [9.68, 10.989, 5.224], [5.728, 14.534, 10.979], [6.187, 9.906, 8.318], [1.613, 13.695, 10.678], [1.762, 5.889, 5.967], [4.88, 10.586, 4.522], [13.273, 14.099, 4.241]]}}, "run_times": ["melt and quench on a learned NEP in LAMMPS, and an anneal on PET-MAD-S 1.6, 6 runs (100 atoms): 1,172 to 1,862 s each on 4 vCPUs (AMD EPYC).", "r²SCAN+rVV10 relaxation in VASP, 6 runs (100 atoms): 394 to 1,189 s each on 16 vCPUs (AMD EPYC, Intel Xeon).", "a step, with no result, 4 runs: 51 to 94 s each on 16 vCPUs (AMD EPYC, Intel Xeon).", "r²SCAN+rVV10 elastic constants in VASP, 6 runs (100 atoms): 526 to 1,320 s each on 16 vCPUs (AMD EPYC, Intel Xeon).", "HSE06 levels in VASP, 4 runs (100 atoms): 149 to 230 s each on 16 vCPUs (AMD EPYC, Intel Xeon).", "r²SCAN optical spectrum in VASP, 4 runs (100 atoms): 399 to 765 s each on 16 vCPUs (AMD EPYC, Intel Xeon)."]}